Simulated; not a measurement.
{"formula": "Ba6Y2Ti4O17", "space_group": "P6_3/mmc", "property": "phonon spectrum", "method": {"name": "harmonic phonons by finite displacements in r²SCAN", "program": "Our DFT code for the forces and phonopy 4.13 for the interpolation, with our own scripts for the force constants and sums", "known_error": "In our tests of r²SCAN, 11 of 136 crystals with a measured structure had an imaginary mode, and in 7 crystals whose lowest mode was at 20i to 73i cm⁻¹, VASP's lay within 9 cm⁻¹ of it."}, "notes": ["The force constants are from frozen waves at 4 distinct wavevectors, on a superlattice that is at least 11 Å across.", "The LO–TO splitting is from Born charges and ε∞ found by perturbation theory in our DFT code with r²SCAN.", "The zone's boundary is listed only where a wave doubles the cell.", "The dispersion's lines are in the reciprocal axes of the conventional cell, and run from Γ up to the wave that doubles the primitive cell. A point with * is interpolated, which is least sure for the lowest branches, and can make a real mode imaginary. At ζ = 0 the longitudinal modes have their shift for that direction. Only the lowest and the highest modes are listed, and … stands for the rest.", "A negative frequency is an imaginary one.", "The remaining notes are on the crystal's structure and ground state.", "In a wide-gap oxide of Ti, V, Nb, Ta, Mo or W, the gap in r²SCAN is typically 0 to 15% below the measured edge of absorption, by our tests."], "caution": "Some of these results are doubtful; see the notes after them.", "structure": {"cell": {"a": 5.934, "c": 29.719}, "sites": [["Ba", "2a", 0, 0, 0], ["Ba", "2b", 0, 0, 0.25], ["Ba", "4f", "1/3", "2/3", 0.0897], ["Ba", "4f", "1/3", "2/3", 0.6843], ["Y", "4e", 0, 0, 0.1268], ["Ti", "4f", "1/3", "2/3", 0.2039], ["Ti", "4f", "1/3", "2/3", 0.5543], ["O", "4f", "1/3", "2/3", 0.005], ["O", "6h", 0.4819, 0.9638, 0.25], ["O", "12k", 0.1681, 0.3362, 0.5772], ["O", "12k", 0.1757, 0.3514, 0.1698]], "relaxed_in": "r²SCAN", "starting_structure": "a measured one from the Crystallography Open Database"}, "values": {"has_imaginary_modes": true, "most_imaginary_frequency_cm-1": -70, "most_imaginary_at": "Γ", "highest_frequency_cm-1": 894, "optical_frequencies_at_gamma_cm-1": [-70, -70, -69, -69, 27, 27, 28, 29, 36, 36, 50, 50, 58, 66, 66, 71, 71, 74, 75, 76, 78, 78, 79, 80, 80, 86, 86, 93, 93, 94, 95, 95, 96, 97, 97, 98, 98, 100, 100, 100, 100, 101, 101, 102, 102, 106, 106, 108, 110, 114, 117, 117, 118, 118, 120, 121, 121, 122, 122, 125, 125, 135, 145, 158, 158, 158, 162, 162, 175, 175, 177, 180, 180, 183, 183, 184, 184, 184, 184, 204, 215, 215, 218, 219, 219, 248, 248, 249, 249, 254, 254, 274, 280, 281, 281, 281, 281, 285, 285, 286, 286, 312, 312, 312, 312, 315, 315, 315, 315, 338, 340, 340, 340, 340, 348, 358, 358, 358, 358, 358, 376, 378, 390, 392, 392, 392, 392, 394, 405, 416, 416, 416, 416, 424, 424, 424, 424, 459, 459, 522, 522, 522, 522, 525, 525, 525, 525, 526, 558, 558, 605, 685, 685, 685, 685, 687, 687, 687, 687, 702, 750, 765, 767, 789, 790, 817, 820, 827, 827, 860, 894], "frequencies_at_zone_boundary_cm-1": {"A": [-70, -70, -70, -70, 16, 16, 16, 16, 29, 29, 36, 36, 44, 44, 44, 44, 69, 69, 69, 69, 74, 74, 78, 78, 79, 79, 79, 79, 89, 89, 89, 89, 95, 95, 97, 97, 97, 97, 99, 99, 99, 99, 100, 100, 102, 102, 102, 102, 107, 107, 112, 112, 117, 117, 117, 117, 118, 118, 122, 122, 123, 123, 123, 123, 141, 141, 160, 160, 160, 160, 172, 172, 177, 177, 177, 177, 184, 184, 184, 184, 184, 184, 217, 217, 217, 217, 219, 219, 249, 249, 249, 249, 261, 261, 281, 281, 281, 281, 286, 286, 286, 286, 292, 292, 312, 312, 312, 312, 315, 315, 315, 315, 340, 340, 340, 340, 351, 351, 358, 358, 358, 358, 371, 371, 392, 392, 392, 392, 393, 393, 406, 406, 416, 416, 416, 416, 424, 424, 424, 424, 459, 459, 522, 522, 522, 522, 525, 525, 525, 525, 558, 558, 605, 605, 685, 685, 685, 685, 687, 687, 687, 687, 750, 750, 766, 766, 790, 790, 820, 820, 827, 827, 894, 894], "M": [-31, -30, 28, 30, 40, 42, 65, 66, 68, 68, 69, 69, 71, 72, 72, 72, 75, 76, 77, 77, 85, 86, 86, 87, 87, 89, 92, 92, 93, 95, 96, 98, 98, 98, 100, 101, 101, 103, 104, 105, 108, 108, 112, 112, 113, 115, 116, 123, 125, 132, 136, 144, 147, 151, 151, 154, 159, 164, 166, 166, 169, 170, 173, 177, 178, 179, 179, 181, 182, 182, 185, 188, 193, 200, 201, 204, 209, 209, 209, 210, 212, 213, 217, 219, 221, 227, 229, 230, 235, 235, 240, 241, 249, 251, 252, 257, 258, 259, 259, 263, 278, 279, 284, 286, 286, 287, 294, 295, 298, 299, 312, 314, 328, 328, 331, 332, 332, 342, 344, 351, 357, 357, 359, 366, 373, 374, 375, 387, 400, 400, 407, 407, 414, 414, 417, 417, 442, 444, 453, 453, 459, 460, 487, 488, 516, 517, 523, 523, 526, 526, 602, 602, 619, 619, 686, 687, 687, 687, 687, 688, 726, 729, 741, 742, 747, 750, 803, 808, 809, 812, 817, 817, 830, 831], "L": [-31, -31, 29, 29, 41, 41, 66, 66, 68, 68, 69, 69, 72, 72, 72, 72, 75, 75, 77, 77, 86, 86, 86, 86, 88, 88, 92, 92, 94, 94, 96, 96, 100, 100, 100, 100, 103, 103, 104, 104, 109, 109, 109, 109, 114, 114, 121, 121, 128, 128, 141, 141, 149, 149, 152, 152, 164, 164, 166, 166, 167, 167, 174, 174, 179, 179, 180, 180, 181, 181, 188, 188, 196, 196, 202, 202, 209, 209, 211, 211, 211, 211, 218, 218, 226, 226, 228, 228, 235, 235, 241, 241, 250, 250, 255, 255, 258, 258, 261, 261, 278, 278, 285, 285, 286, 286, 294, 294, 298, 298, 318, 318, 320, 320, 332, 332, 340, 340, 347, 347, 357, 357, 362, 362, 374, 374, 382, 382, 400, 400, 407, 407, 414, 414, 417, 417, 443, 443, 453, 453, 459, 459, 488, 488, 517, 517, 523, 523, 526, 526, 602, 602, 619, 619, 687, 687, 687, 687, 687, 687, 727, 727, 741, 741, 748, 748, 805, 805, 811, 811, 817, 817, 830, 830]}, "dispersion_cm-1": {"(ζ, 0, 0)": {"ζ = 0": [-70, -70, -69, -66, 0, 0, 0, 27, 27, 28, 29, 36, 36, 50, 50, 58, 66, 71, 71, 74, 74, 75, "…", 820, 827, 827, 860, 894], "ζ = 1/4*": [-56, -55, 33, 36, 41, 44, 50, 51, 53, 62, 65, 65, 68, 71, 72, 73, "…", 819, 823, 825, 842, 847], "ζ = 1/2": [-31, -30, 28, 30, 40, 42, 65, 66, 68, 68, 69, 69, 71, 72, 72, 72, "…", 812, 817, 817, 830, 831]}, "(ζ, ζ, 0)": {"ζ = 0": [-70, -70, -69, -66, 0, 0, 0, 27, 27, 28, 29, 36, 36, 50, 50, 58, 66, 71, 71, 74, 74, 75, "…", 820, 827, 827, 860, 894], "ζ = 1/3*": [-17, -17, -16, -16, 42, 45, 55, 62, 63, 63, 68, 68, 72, 72, 83, 83, 83, 84, 85, 85, 86, 86, 86, "…", 799, 806, 809, 821, 821, 822, 822], "ζ = 1/2": [-31, -30, 28, 30, 40, 42, 65, 66, 68, 68, 69, 69, 71, 72, 72, 72, "…", 812, 817, 817, 830, 831]}, "(0, 0, ζ)": {"ζ = 0": [-70, -70, -69, -69, 0, 0, 0, 27, 27, 28, 29, 36, 36, 50, 50, 58, 66, 66, 71, 71, 74, 75, 76, 78, 78, "…", 820, 820, 827, 827, 894, 894], "ζ = 1/4*": [-70, -70, -69, -69, 8, 8, 19, 23, 23, 28, 29, 40, 40, 48, 48, 51, 67, 67, 71, 71, 74, 74, 77, "…", 820, 820, 827, 827, 894, 894], "ζ = 1/2": [-70, -70, -70, -70, 16, 16, 16, 16, 29, 29, 36, 36, 44, 44, 44, 44, 69, 69, 69, 69, 74, 74, 78, 78, 79, 79, 79, 79, 89, 89, 89, 89, 95, 95, 97, 97, 97, 97, 99, 99, 99, 99, 100, 100, 102, 102, 102, 102, "…", 766, 766, 790, 790, 820, 820, 827, 827, 894, 894]}}, "density_of_states": {"bin_width_cm-1": 50, "percent_of_modes": [2, 16, 14, 11, 8, 8, 8, 6, 5, 3, 3, 1, 1, 4, 2, 2, 4, 0], "percent_imaginary": 1.4}, "mean_frequency_cm-1": null, "zero_point_energy_meV_per_atom": null, "vibrational_entropy_J_per_K_mol_atoms": null, "isochoric_heat_capacity_J_per_K_mol_atoms": null}, "ground_state": {"method": "r²SCAN", "program": "our DFT code", "energy_above_hull_meV_per_atom": 0, "magnetic_order": "none"}, "notes_on_the_results": {"notes": ["There are imaginary modes at 4 of the 4 wavevectors that were calculated. The lowest calculated mode is 70i cm⁻¹ at Γ. It has 58% of its kinetic energy on O and 41% on Ba, and moves the atoms mostly perpendicular to c. O moves furthest. So the crystal would distort at 0 K, unless zero-point motion prevents it. Heat can make such a structure stable, which harmonic phonons can't show.", "The optical frequencies at Γ are without the shift of the longitudinal modes, which takes none above the highest.", "The sums over the modes don't count as values, since they need every mode to be real. With every imaginary mode, which is 1.4% of all, taken as a real one of the same size, the sums over the zone give a mean frequency of 293 cm⁻¹, a zero-point energy of 54.4 meV per atom, and at 298 K an entropy of 26.4 and a heat capacity of 20.4 J/(K·mol of atoms). The lowest gap in the spectrum runs from 620 to 682 cm⁻¹."]}, "run_times": {"this_property": ["Our DFT code, r²SCAN single point, 94 runs: from 43 s (58 atoms, 72 k-points) to 9.3 min (116 atoms, 36 k-points) on 16 vCPUs, summing to 6.3 h.", "Our DFT code, r²SCAN DFPT permittivity and Born charges with their ground state (58 atoms, 16 k-points, further k-points of its own for the field's response): 75 s on 16 vCPUs (AMD EPYC).", "phonopy, phonon spectrum and thermal properties from given force constants (58 atoms): 17 s on 4 vCPUs (AMD EPYC).", "phonopy, phonon density of states from given force constants (58 atoms): 6 s on 4 vCPUs (AMD EPYC).", "phonopy, phonon dispersion from given force constants (58 atoms): 4 s on 4 vCPUs (AMD EPYC).", "Together these used 100 vCPU-hours."]}}